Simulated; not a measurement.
{"formula": "Ba3LaTa3O12", "space_group": "R3m", "property": "Pockels effect", "method": {"name": "r²SCAN perturbation theory for χ⁽²⁾, the Raman tensors, the Born charges and the vibrations at Γ, in a clamped cell at 0 K and at low optical frequency", "program": "The DFT code, with our own scripts for combining those by Veithen, Gonze and Ghosez's formula", "known_error": "In our tests of χ⁽²⁾, from which the electrons' part follows, on 17 crystals with gaps over 1.5 eV in r²SCAN, a main entry was typically 15% from the one measured with infrared light and at worst 3 times it, in NaNO₂, and small entries were far rougher."}, "notes": ["The electrons' response keeps r²SCAN's own gap, which is about 3.8 eV on its k-mesh, though a mesh can miss the band edges. The electrons' part of r doesn't rest on the vibrations, and is given for its own best directions.", "The values leave out spin–orbit coupling.", "The remaining notes are on the crystal's structure and ground state.", "In a wide-gap oxide of Ti, V, Nb, Ta, Mo or W, the gap in r²SCAN is typically 0 to 15% below the measured edge of absorption, by our tests."], "values": {"largest_r_pm_per_V": null, "largest_n3r_pm_per_V": null, "largest_n3r_over_the_permittivity_along_the_field_pm_per_V": null, "largest_electrons_part_pm_per_V": 0.42, "refractive_indices_for_light_polarised": {"across c": 2.189, "along c": 2.125}}, "measured": ["Measured on Ba3La(TaO4)3 (phase not stated): refractive index 2.161 (at 589 nm, middle principal value).", "Measured on Ba3La(TaO4)3 (phase not stated): refractive index 2.021 (at 589 nm, least principal value)."], "structure": {"cell": {"a": 5.751, "c": 27.678}, "sites": [["Ba", "3a", 0, 0, 0], ["Ba", "3a", 0, 0, 0.1546], ["Ba", "3a", 0, 0, 0.5776], ["La", "3a", 0, 0, 0.722], ["Ta", "3a", 0, 0, 0.2901], ["Ta", "3a", 0, 0, 0.4434], ["Ta", "3a", 0, 0, 0.8664], ["O", "9b", 0.1662, 0.8338, 0.3241], ["O", "9b", 0.1656, 0.8344, 0.9091], ["O", "9b", 0.1685, 0.8315, 0.078], ["O", "9b", 0.1689, 0.8311, 0.4934]], "relaxed_in": "r²SCAN", "starting_structure": "a calculated one from the Materials Project"}, "ground_state": {"method": "r²SCAN", "program": "dft", "energy_above_hull_meV_per_atom": 42, "magnetic_order": "none"}, "notes_on_the_results": {"notes": ["No r is given. A vibration at Γ is imaginary, at 165i cm⁻¹, so in r²SCAN the crystal would distort, unless zero-point motion or heat holds it. The ions' response is given only at a minimum. That vibration's kinetic energy is 100% O. Moving the atoms along the vibration at 165i cm⁻¹ would lower the space group to R3."]}, "run_times": {"this_property": ["r²SCAN DFPT Raman tensors and χ⁽²⁾ with their ground state (19 atoms, 3×3×3 k-mesh, 5×5×5 k-mesh for the density and further k-points of its own for the field's response): 2.0 min on 16 vCPUs (Intel Xeon).", "r²SCAN DFPT Γ-point phonons, permittivity and Born charges with their ground state (19 atoms, 32 k-points, further k-points of its own for the field's response): 75 s on 4 vCPUs (AMD EPYC 9R45).", "Together these used 38 vCPU-minutes."]}}